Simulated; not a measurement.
{"formula": "AgGaTe0.5S1.5", "space_group": "I-42d", "property": "random alloy", "of": {"alloy": "AgGa(Te1-xSx)2", "x": 0.75}, "method": {"name": "r²SCAN+rVV10 on a special quasirandom cell of 80 atoms, at 0 K and without the entropy of mixing; the gap is HSE06's without spin–orbit coupling, self-consistent on one k-point, plus what a dense mesh adds in the end members, and with degenerate band edges averaged", "program": "The DFT code, and icet 4.0 for the arrangement", "known_error": "In our tests on 14 alloys of tetrahedral semiconductors, the gap (with spin–orbit coupling, where that was calculated) was on average 0.2 eV narrower than the measured one (mostly at low temperature)."}, "notes": ["The distances are means over each shared site's 4 nearest atoms.", "The formation energy is relative to fcc Ag, α-Ga, trigonal Te and orthorhombic S₈."], "caution": "Some of these results are doubtful; see the notes after them.", "structure": {"cell": {"a": 5.88, "c": 10.716}, "sites": [["Ag", "4a", 0, 0, 0], ["Ga", "4b", 0, 0, 0.5], [{"Te": 0.25, "S": 0.75}, "8d", 0.2826, 0.25, 0.125]], "relaxed_in": "r²SCAN+rVV10", "starting_structure": "one between the relaxed AgGaTe2 and AgGaS2, both begun in the structure of AgGaTe2, which is a measured one from the Crystallography Open Database"}, "values": {"band_gap_eV": 1.46, "band_gap_with_spin_orbit_eV": 1.43, "gap_type": null, "bowing_at_this_x_eV": null, "end_members_gaps_in_this_structure_eV": {"AgGaTe2": 1.25, "AgGaS2": 2.29}, "mixing_energy_meV_per_atom": 28.7, "interaction_parameter_eV_per_shared_site": 0.306, "formation_energy_eV_per_atom": -0.513, "density_g_per_cm3": 5.19, "volume_Å3_per_atom": 23.16, "volume_above_vegards_law_percent": -0.4, "mean_nearest_neighbour_distances_Å": {"Ag–Te": 2.77, "Ag–S": 2.56, "Ga–Te": 2.58, "Ga–S": 2.3}}, "ground_state": {"method": "r²SCAN+rVV10", "program": "dft", "energy_above_hull_meV_per_atom": 29}, "notes_on_the_results": {"notes": ["The valence top has only 23% of its weight at Γ, unlike an end member's, so the gap counts as neither direct nor indirect. It may be narrower in a larger cell.", "The gap with spin–orbit coupling is HSE06's, less the 0.03 eV that the coupling takes from r²SCAN+rVV10's gap in this cell.", "The bowing has no value, since a band edge is unlike the end members'. Taken as they stand, the gaps would give 3.04 eV.", "The structure is the supercell's average, in AgGaTe2's symmetry, and the atoms lie up to 0.56 Å from its sites. A learned potential took the relaxation's first steps, and DFT finished it."]}, "run_times": {"this_property": ["r²SCAN+rVV10 single point, 4 runs (8 atoms): from 4 s (75 k-points) to 15 s (147 k-points) on 4 vCPUs, summing to 41 s.", "r²SCAN+rVV10 relaxation (8 atoms, 75 k-points, 5 steps): 9 s on 4 vCPUs (AMD EPYC 9R45).", "r²SCAN+rVV10 single point with band energies, 2 runs (8 atoms, 5×5×5 k-mesh): 12 s (bands at 3 k-points) and 23 s (bands at 61 k-points) on 4 vCPUs (Intel Xeon).", "r²SCAN+rVV10+SOC single point with band energies (8 atoms, 75 k-points, bands at 9 k-points): 20 s on 4 vCPUs (AMD EPYC 9R45).", "r²SCAN+rVV10+SOC single point with band energies (8 atoms, 75 k-points, with a search for the band edges over many further k-points): 14 s on 16 vCPUs (Intel Xeon).", "The learned potential PET-MAD, first guess at the structure, which DFT may not use (8 atoms): 11 s on 4 vCPUs (AMD EPYC).", "r²SCAN+rVV10 single point, 4 runs (8 atoms): from 9 s (75 k-points, spin-polarised) to 18 s (80 k-points) on 4 vCPUs (AMD EPYC), summing to 48 s.", "r²SCAN+rVV10 relaxation (8 atoms, 75 k-points, 5 steps): 13 s on 4 vCPUs (AMD EPYC).", "r²SCAN+rVV10 relaxation (80 atoms, 2×2×2 k-mesh, 6 steps): 92 s on 16 vCPUs (AMD EPYC).", "r²SCAN+rVV10 single point with band energies, 4 runs (8 atoms): from 6 s (75 k-points, bands at 3 k-points) to 10 s (10 k-points, bands at 3 k-points) on 4 vCPUs (AMD EPYC), summing to 33 s.", "r²SCAN+rVV10 single point with band energies (80 atoms, 1 k-point, bands at 1 k-point): 16 s on 16 vCPUs (AMD EPYC).", "The learned potential PET-MAD, relaxations of the shaken end members, with the choice of their supercell (80 atoms): 48 s on 4 vCPUs (AMD EPYC).", "HSE06 single point with band energies, 4 runs (8 atoms, bands at 3 k-points): from 12 s (10 k-points) to 44 s (75 k-points) on 16 vCPUs (AMD EPYC), summing to 99 s.", "icet and the learned potential PET-MAD, search for a special quasirandom structure, and its relaxation to start DFT from (80 atoms): 57 s on 4 vCPUs (AMD EPYC).", "r²SCAN+rVV10+SOC single point with band energies, 2 runs (8 atoms, 10 k-points, bands at 3 k-points): 12 to 22 s each on 4 vCPUs (AMD EPYC).", "r²SCAN+rVV10+SOC single point with band energies (80 atoms, 1 k-point, bands at 1 k-point): 61 s on 16 vCPUs (AMD EPYC).", "HSE06 single point with unfolded bands (80 atoms, 1 k-point, bands at 1 k-point): 10 min on 16 vCPUs (AMD EPYC).", "Together these used 4.3 vCPU-hours.", "Of these, the runs added for a random alloy's supercell (methods run: r²SCAN+rVV10, a learned potential, HSE06, r²SCAN+rVV10+SOC) used 4.2 vCPU-hours.", "A calculation may also rest on runs that weren't added for it.", "Its runs, timed or not, include those on its pure end members."]}}